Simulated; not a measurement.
{"formula": "LaSeF", "space_group": "P6_3/mmc", "property": "point defect", "of": {"defect": "S on F's site"}, "method": {"name": "HSE06 supercell at one k-point, with the atoms held where r²SCAN left them after a search in PBEsol, and corrected for its size", "program": "VASP 6.6.1, with our DFT code for the band gap and the permittivities, and pydefect 0.10.1 for the correction", "known_error": "Only two deep acceptors' levels were checked, which were 0.06 and 0.13 eV deeper than measured."}, "notes": ["Charges from +3 to −1 were calculated, in a supercell of 48 atoms whose images lie 11.0 Å apart. There, at one mean-value k-point, away from Γ, VASP relaxed 16 defect structures with PBEsol, and then, with r²SCAN, the best at each charge that the defect held. A relaxation stops, often at its first step in the second functional, once it is predicted to gain under 4 meV more in the first or 8 meV in the second, and that gain is counted. One that runs out of steps may have up to 50 meV left. The size correction (after Kumagai and Oba) uses a static permittivity of 18 to 21 by axis.", "VASP then ran HSE06 on six of the defect's structures and on the perfect cell, with the atoms held. Those are the states that were stable in r²SCAN or might become so, and the hybrid hasn't tested any other charge. The valence-band top is the perfect cell's highest level, moved by r²SCAN's step from its k-point to the true top, and the gap of 2.6 eV is HSE06's by our DFT code.", "Only the nearest neighbours are listed, so longer bonds may be left out.", "The remaining notes are on the crystal's structure and ground state.", "The gap in r²SCAN is typically 20 to 30% too narrow, by our tests."], "caution": "Some of these results are doubtful; see the notes after them.", "values": {"host_band_gap_eV": 2.63, "stable_charges": [3, 2, 1, -1], "transition_levels": [{"charges": "+3/+2", "above_valence_band_eV": 0.16, "below_conduction_band_eV": 2.46}, {"charges": "+2/+1", "above_valence_band_eV": 0.27, "below_conduction_band_eV": 2.36}, {"charges": "+1/-1", "above_valence_band_eV": 1.43, "below_conduction_band_eV": 1.19}]}, "structure": {"cell": {"a": 4.223, "c": 8.247}, "sites": [["La", "2c", "1/3", "2/3", 0.25], ["Se", "2a", 0, 0, 0], ["F", "2d", "1/3", "2/3", 0.75]], "relaxed_in": "r²SCAN", "starting_structure": "a calculated one from the Materials Project"}, "ground_state": {"method": "r²SCAN", "program": "our DFT code", "energy_above_hull_meV_per_atom": 0, "magnetic_order": "none"}, "notes_on_the_results": {"notes": ["As the Fermi level rises through the gap, the defect's charge goes from +3 to +2, then +1, then −1. (+3/+2) lies 0.16 eV above the valence-band top and 2.46 eV below the conduction-band bottom. (+2/+1) lies 0.27 eV above the valence-band top and 2.36 eV below the conduction-band bottom. (+1/−1) lies 1.43 eV above the valence-band top and 1.19 eV below the conduction-band bottom. It takes more than one electron at once (negative U), and there the charge 0 lies 0.39 eV higher.", "Counting from the valence-band top, the study from r²SCAN's energies, in the same gap, has (+3/+2) at 0.16 eV; (+2/+1) at 0.34 eV; (+1/−1) at 1.31 eV.", "At a charge of −1, it has 4 La at 2.69 to 2.99 Å and 3 Se at 3.10 Å, where F had 3 La at 2.44 Å and 3 Se at 3.19 Å, and lies 0.7 Å off the site. At a charge of +1, it has 1 Se at 2.19 Å, where F had 3 La at 2.44 Å (of which 3 La are now 2.83 to 3.84 Å away), and lies 1.8 Å off the site. At a charge of +2, with one unpaired electron and 82% of the atoms' spin on one S and three Se, it has 1 Se at 2.19 Å, where F had 3 La at 2.44 Å (of which 3 La are now 2.91 to 3.67 Å away), and lies 1.8 Å off the site. At a charge of +3, it has 3 Se at 2.40 to 2.49 Å and 1 La at 2.82 Å, where F had 3 La at 2.44 Å (of which 3 La are now 3.21 to 3.26 Å away), and lies 1.7 Å off the site.", "Much of the conduction-band bottom lies on La, whose 4f levels r²SCAN misplaces, so the defect's levels are less sure than usual. That near the valence-band top, and at so high a charge, (+3/+2) and (+2/+1) may not lie in the gap at all, given the error of the correction for the cell's size.", "The charge +2 is stable by only 0.06 eV, which is within this method's error, so it may not be stable at all. HSE06 often makes so wide a gap too narrow, by a few tenths of an eV or, in the widest, by over 2 eV, so levels may lie further from one edge or both than is given, and one just inside the true gap may be missed.", "The remaining notes are on the crystal's structure and ground state.", "Only estimates put some other structures of this formula higher, so one may still be lower. They rest partly on a stored DFT result in our DFT code's r²SCAN+D4, shifted by a fit to the scale of our DFT code's r²SCAN, and partly on structures that a learned potential relaxed, and DFT didn't."]}, "run_times": {"this_property": ["Our DFT code, r²SCAN single point (6 atoms, 108 k-points): 6 s on 4 vCPUs (AMD EPYC).", "Our DFT code, HSE06 single point (6 atoms, 108 k-points): 20 s on 16 vCPUs (AMD EPYC).", "Our DFT code, r²SCAN single point with band energies (6 atoms, 196 k-points, bands at 4 k-points): 6 s on 4 vCPUs (AMD EPYC).", "Our DFT code, r²SCAN DFPT Γ-point phonons, permittivity and Born charges with their ground state (6 atoms, 196 k-points, further k-points of its own for the field's response): 24 s on 16 vCPUs (AMD EPYC).", "pydefect, finite-size charge corrections, 28 runs: 2 to 4 s each on 4 vCPUs, summing to 63 s.", "Its runs, timed or not, include those on the perfect crystal, and the semilocal search for the defect's structures."]}}